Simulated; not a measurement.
{"formula": "Mg3Sb2", "space_group": "P-3m1", "property": "the gap in a hybrid whose share of exact exchange follows the crystal's screening", "method": {"name": "a dielectric-dependent hybrid, starting from the crystal as relaxed in r²SCAN+rVV10", "program": "dft", "run_in": "DD-r²SCANH with spin–orbit coupling", "in_general": "DD-r²SCANH is r²SCAN with a share 1/ε∞ of exact exchange at every range. Elements beyond Ni bring spin–orbit coupling, except beside some lanthanides. Zero-point motion, narrowing wide gaps by up to 1 eV, is omitted. Allowing for both, over 39 solids (Riemelmoser et al., 2026, Nat. Commun. 17, 8323) its mean error was 0.1 eV for gaps under 4.5 eV and 0.4 above. HSE06 rivals it only below 2 eV. The DFT code gives the permittivity and the levels, and our own scripts find the band edges among them.", "caveats": ["This hybrid has no fitted number, but its authors chose r²SCAN as its base by agreement with measured band gaps, and this crystal may have been among those compared."]}, "values": {"band_gap_by_DD-r²SCANH_in_eV": 0.78, "excess_of_the_least_direct_gap_over_the_band_gap_by_DD-r²SCANH_in_eV": 1.25, "electronic_permittivity_by_r²SCAN": 11.25}, "structure": {"cell": {"a": 4.554, "c": 7.216}, "sites": [["Mg", "1a", 0, 0, 0], ["Mg", "2d", "1/3", "2/3", 0.3666], ["Sb", "2d", "1/3", "2/3", 0.7721]], "relaxed_in": "r²SCAN+rVV10", "starting_structure": "a measured one from the Crystallography Open Database"}, "notes_on_the_results": {"notes": ["The DFT code calculated the crystal as relaxed in r²SCAN+rVV10, with no atom moved, in the dielectric-dependent hybrid DD-r²SCANH, which here is r²SCAN with 8.9% exact exchange at every range.", "That share is the inverse of the electronic permittivity, which by perturbation theory in r²SCAN is 11.3, the mean of the principal values 10.8, 10.8 and 12.2.", "Band gap in DD-r²SCANH, with spin–orbit coupling: 0.78 eV, indirect, from Γ to K. The least direct gap is 2.03 eV, at Γ. Without the coupling the band gap is 0.90 eV."]}, "run_times": {"this_calculation": ["r²SCAN DFPT permittivity and Born charges with their ground state (5 atoms, 144 k-points, 600-point k-mesh for the field's response in a reduced basis): 2.4 min on 4 vCPUs (AMD EPYC).", "r²SCAN-based global hybrid single point (5 atoms, 144 k-points): 17 s on 16 vCPUs (Intel Xeon).", "r²SCAN-based global hybrid single point with band energies (5 atoms, 144 k-points, bands at 2 k-points): 25 s on 16 vCPUs (AMD EPYC).", "r²SCAN+SOC single point with band energies (5 atoms, 144 k-points, with a search for the band edges over many further k-points): 23 s on 16 vCPUs (AMD EPYC).", "r²SCAN-based global hybrid+SOC single point (5 atoms, 144 k-points): 82 s on 16 vCPUs (Intel Xeon).", "r²SCAN-based global hybrid+SOC single point with band energies (5 atoms, 144 k-points, bands at 1 k-point): 65 s on 16 vCPUs (AMD EPYC).", "Together these used 66 vCPU-minutes."]}}